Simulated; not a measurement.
{"guest": "Ta", "face": "Co(0001)", "about": "Ta in place of Co, from the face inwards. That bears on whether it gathers at the face of a growing film of Co, or is buried in it.", "method": "Plane-wave PAW DFT in VASP 6.6.1, with its usual datasets at 450 eV. rev-vdW-DF2 made the structures, from the proposals of the learned potential PET-MAD. RPBE, BEEF-vdW and r²SCAN+rVV10 are single points on those, with all lengths scaled to each one's own lattice. The face is an ideal one, in a small cell with no other defect, and energies are electronic unless they say otherwise. The slab is Co54, 10.0 Å thick with its lowest 18 atoms held, in a cell of 0.48 nm² by 23.5 Å. Its k-mesh is 3×3 for structures and 5×5 for energies, which are extrapolated from a Gaussian smearing of 0.2 eV, and have a dipole correction. The slab is a ferromagnet in every run, and rev-vdW-DF2's nonlocal term has its form for spin. Against rev-vdW-DF2's, lengths are +1.7% in RPBE, +1.2% in BEEF-vdW, -0.2% in r²SCAN+rVV10. The guest is counted from solid Ta, and the atom that it replaces from ferromagnetic solid Co.", "search": "One Co atom was replaced in each of 3 of its planes. At each site, PET-MAD relaxed 32 starts up to 1.5 Å off the site, and DFT the lowest one or two that stayed within 2.4 Å of it and left the other atoms on theirs. Any structure in which whole planes of the film had slid was set aside, even if lower, since these values are for the unfaulted film. The guest may be lower between the atoms, on top of the face, or where a neighbour has filled the site, none of which is sought here, and nor is any barrier.", "known_errors": ["Our check against measurements, mostly quoted ones, had only lone atoms in pure metals, with no halogen and only two on a lattice site. It added the interstitials' zero-point energies. For the deepest H's energy against the enthalpy of solution in the bulk, in 14 cases (H), rev-vdW-DF2 was off by a mean 0.11 eV (24% of their mean size), and by 21% in the changes between them, which met our mark. The first figure is 42% in RPBE, 52% in BEEF-vdW and 23% in r²SCAN+rVV10. For the face's state against the deepest, beside the enthalpy of segregation, in 15 cases (C, S, Si and H), rev-vdW-DF2 was off by a mean 0.29 eV (23% of their mean size), and by 56% in the changes between them, which missed our mark. The first figure is 25% in RPBE, 25% in BEEF-vdW and 30% in r²SCAN+rVV10. Those on a lattice site were off by 0.70 eV (50%) and 0.75 eV (79%), against measurements that we had marked beforehand as weak.", "In random samples, the differences between a case's states and tops moved by a mean 0.01 eV (1% of their mean size) and at most 0.10 eV, in 174 cases, with two more k-points each way in rev-vdW-DF2. Lone atoms' formation energies then moved by a mean 0.01 eV (1% of their mean size) and at most 0.14 eV, in 171 cases. The Bader charges' grid wasn't tested.", "Our DFT code, a second code with its own datasets, differed on the energies between states and tops by a mean 0.02 eV (1% of their mean size) and at most 0.14 eV, in 122 cases, and in r²SCAN+rVV10 by a mean 0.02 eV (1% of their mean size) and at most 0.15 eV, in 122 cases. It didn't repeat the formation energies.", "On lattice sites, a larger slab moved those differences in rev-vdW-DF2 by a mean 0.11 eV (13% of their mean size) and at most 0.53 eV, in 18 cases, and the formation energies by a mean 0.09 eV (5% of their mean size) and at most 0.59 eV, in 20 cases.", "Between the atoms, a larger slab moved those differences in rev-vdW-DF2 by a mean 0.08 eV (4% of their mean size) and at most 0.37 eV, in 9 cases, and the formation energies by a mean 0.05 eV (4% of their mean size) and at most 0.20 eV, in 9 cases.", "With three times the starts, on the same potential, 1 of 119 states and 1 of 15 tops were new or over 0.05 eV lower."], "sites": [{"site_under_the_outermost_atoms_Å": 0.0, "the_guest_lies": "in the site", "formation_energy_eV": {"rev-vdW-DF2": -0.02, "RPBE": 0.17, "BEEF-vdW": 0.25, "r²SCAN+rVV10": 0.58, "range": "0.60 eV, 235% of their mean size", "signs": "too near zero to tell"}, "energy_over_that_at_4.0_Å_eV": {"rev-vdW-DF2": -0.03, "RPBE": 0.08, "BEEF-vdW": 0.1, "r²SCAN+rVV10": 0.06, "range": "0.13 eV, of values near zero", "signs": "too near zero to tell"}, "in_rev-vdW-DF2": {"move_off_the_site_Å": 0.16, "height_over_the_clean_face's_outermost_atoms_Å": 0.16, "nearest_neighbours_Å": {"Co": [2.53, 2.53, 2.53, 2.53, 2.53, 2.53, 2.55, 2.55, 2.55]}, "bader_charge_e": 0.92, "largest_move_of_a_film_atom_Å": 0.05, "change_of_the_cell's_moment_μB": -5.1, "it_and_its_neighbours_Å": "Ta 0.00 0.00 0.16; Co 1.26 -2.19 0.00; Co 2.53 0.00 0.00; Co -1.26 -2.19 0.00; Co 1.26 2.19 0.00; Co -2.53 0.00 0.00; Co -1.26 2.19 0.00; Co 0.00 -1.44 -1.96; Co 1.24 0.72 -1.96; Co -1.24 0.72 -1.96"}}, {"site_under_the_outermost_atoms_Å": 1.9, "the_guest_lies": "in the site", "formation_energy_eV": {"rev-vdW-DF2": -0.05, "RPBE": 0.03, "BEEF-vdW": 0.08, "r²SCAN+rVV10": 0.47, "range": "0.52 eV, 330% of their mean size", "signs": "differ"}, "energy_over_that_at_4.0_Å_eV": {"rev-vdW-DF2": -0.06, "RPBE": -0.06, "BEEF-vdW": -0.07, "r²SCAN+rVV10": -0.05, "range": "0.02 eV, of values near zero", "signs": "agree"}, "in_rev-vdW-DF2": {"move_off_the_site_Å": 0.05, "height_over_the_clean_face's_outermost_atoms_Å": -1.89, "nearest_neighbours_Å": {"Co": [2.5, 2.5, 2.5, 2.52, 2.52, 2.52, 2.52, 2.52, 2.52, 2.57, 2.57, 2.57]}, "bader_charge_e": 1.09, "largest_move_of_a_film_atom_Å": 0.15, "change_of_the_cell's_moment_μB": -5.3, "it_and_its_neighbours_Å": "Ta 0.00 0.00 -1.89; Co 0.00 1.47 0.14; Co 1.27 -0.73 0.14; Co -1.27 -0.73 0.14; Co -1.26 -2.18 -1.92; Co 1.26 -2.18 -1.92; Co -2.52 -0.01 -1.92; Co 2.52 -0.01 -1.92; Co -1.25 2.18 -1.92; Co 1.25 2.18 -1.92; Co 1.26 -0.73 -4.00; Co -1.26 -0.73 -4.00; Co 0.00 1.46 -4.00"}}, {"site_under_the_outermost_atoms_Å": 4.0, "the_guest_lies": "in the site", "formation_energy_eV": {"rev-vdW-DF2": 0.0, "RPBE": 0.09, "BEEF-vdW": 0.15, "r²SCAN+rVV10": 0.52, "range": "0.52 eV, 274% of their mean size", "signs": "too near zero to tell"}, "in_rev-vdW-DF2": {"move_off_the_site_Å": 0.03, "height_over_the_clean_face's_outermost_atoms_Å": -3.94, "nearest_neighbours_Å": {"Co": [2.52, 2.52, 2.52, 2.52, 2.52, 2.52, 2.52, 2.52, 2.52, 2.56, 2.56, 2.56]}, "bader_charge_e": 1.07, "largest_move_of_a_film_atom_Å": 0.11, "change_of_the_cell's_moment_μB": -5.1, "it_and_its_neighbours_Å": "Ta 0.00 0.00 -3.94; Co 0.00 -1.47 -5.99; Co -1.27 0.73 -5.99; Co 1.27 0.73 -5.99; Co 1.26 -2.18 -3.93; Co -2.52 0.01 -3.93; Co -1.26 -2.18 -3.93; Co 2.52 0.01 -3.93; Co -1.26 2.18 -3.93; Co 1.26 2.18 -3.93; Co -1.27 0.73 -1.84; Co 0.00 -1.46 -1.84; Co 1.27 0.73 -1.84"}}], "run_times": ["rev-vdW-DF2 single points on a crystal at several volumes in VASP, 2 runs (1 to 2 atoms): 398 to 432 s each on 16 vCPUs (AMD EPYC).", "RPBE single points on a crystal at several volumes in VASP, 2 runs (1 to 2 atoms): 25 to 76 s each on 16 vCPUs (AMD EPYC).", "BEEF-vdW single points on a crystal at several volumes in VASP, 2 runs (1 to 2 atoms): 386 to 399 s each on 16 vCPUs (AMD EPYC).", "r²SCAN+rVV10 single points on a crystal at several volumes in VASP, 2 runs (1 to 2 atoms): 97 to 214 s each on 16 vCPUs (AMD EPYC).", "a search with the learned potential PET-MAD, 4 runs (54 atoms): 45 to 75 s each on 16 vCPUs (AMD EPYC).", "rev-vdW-DF2 relaxation of a slab in VASP, with the learned potential PET-MAD choosing the steps, 5 runs (54 atoms): 1,982 to 3,231 s each on 16 vCPUs (AMD EPYC).", "rev-vdW-DF2 single point on a slab in VASP, with Bader's charges by critic2, 4 runs (54 atoms): 1,948 to 3,585 s each on 16 vCPUs (AMD EPYC).", "RPBE, BEEF-vdW and r²SCAN+rVV10 single points on a slab in VASP, 4 runs (54 atoms): 5,074 to 24,109 s each on 16 vCPUs (AMD EPYC).", "a run of VASP, with no result as it stopped with an error: 29,489 s on 16 vCPUs (Intel Xeon)."]}